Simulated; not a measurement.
{"formula": "Sc12TiIn3", "space_group": "P4/mmm", "property": "a calculation that gave no result", "of": {"calculation": "magnetocrystalline anisotropy", "settings": {"functional": "r2SCAN", "self-consistent": false}}, "method": {"name": "magnetocrystalline anisotropy, for the crystal as relaxed in r²SCAN", "program": "dft"}, "notes": ["The remaining notes are on the crystal's structure and ground state.", "r²SCAN can give a metal moments that are too large, or that the real one lacks, and can choose the wrong order."], "structure": {"cell": {"a": 4.508, "c": 18.217}, "sites": [["Sc", "1a", 0, 0, 0], ["Sc", "1b", 0, 0, 0.5], ["Sc", "2g", 0, 0, 0.2527], ["Sc", "4i", 0, 0.5, 0.1244], ["Sc", "4i", 0, 0.5, 0.3753], ["Ti", "1c", 0.5, 0.5, 0], ["In", "1d", 0.5, 0.5, 0.5], ["In", "2h", 0.5, 0.5, 0.2507]], "relaxed_in": "r²SCAN", "starting_structure": "a calculated one from the Alexandria database"}, "ground_state": {"method": "r²SCAN", "program": "dft", "energy_above_hull_meV_per_atom": 49, "magnetic_order": "ferrimagnetic"}, "notes_on_the_results": {"notes": ["The anisotropy is not settled, since the spins' response to spin–orbit coupling could not be solved."]}, "run_times": {"this_calculation": ["r²SCAN single point with force-theorem magnetic anisotropy, stopped by an error (16 atoms, 98 k-points, spin-polarised): 69 s on 16 vCPUs (AMD EPYC)."]}}